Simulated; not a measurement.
{"formula": "CsRb2Tl3Br6", "space_group": "C2/m", "property": "refractive index and optical absorption", "method": {"name": "r²SCAN+rVV10 by independent particles, moved to HSE06's gap, without excitons, local fields, phonons or spin–orbit coupling", "program": "dft", "known_error": "In our tests on 54 crystals with direct gaps over 1.2 eV, it missed the refractive index measured below the gap by 3% on average, while Abbe numbers were about a quarter too high, and absorption near the edge was often only half the measured."}, "notes": ["If p, d or f levels of Tl form a band edge, spin–orbit coupling mixes them, which can brighten a weak or forbidden transition, though not one that parity forbids, and can shrink the spread between polarisations.", "The onsets share the error of HSE06's gap. In our tests on ten halides of Tl or Pb, HSE06 without spin–orbit coupling missed the measured gap by 0.3 eV on average, either way.", "In our tests on five halides of Tl or Pb, HSE06's gap with the coupling was 0.4 to 1.0 eV narrower than the measured one.", "Coordinates of k are in the reciprocal axes of the conventional cell.", "The remaining notes are on the crystal's structure and ground state.", "Without spin–orbit coupling, the gap in r²SCAN+rVV10 of a halide of Tl or Pb is typically about 10% too narrow.", "With spin–orbit coupling a gap in r²SCAN+rVV10 is usually too narrow, so it needn't be nearer the real one than the gap without."], "caution": "Some of these results are doubtful; see the notes after them.", "structure": {"cell": {"a": 20.854, "b": 4.802, "c": 9.601, "beta": 102.55}, "sites": [["Cs", "2a", 0, 0, 0], ["Rb", "4i", 0.3321, 0, 0.6604], ["Tl", "2c", 0, 0, 0.5], ["Tl", "4i", 0.3343, 0, 0.1649], ["Br", "4i", 0.1654, 0, 0.5929], ["Br", "4i", 0.1745, 0, 0.0882], ["Br", "4i", 0.4989, 0, 0.7329]], "relaxed_in": "r²SCAN+rVV10", "starting_structure": "a calculated one from the Alexandria database"}, "values": {"refractive_index_at_long_wavelengths": 1.86, "electronic_permittivity": 3.47, "refractive_index_at_589_nm": 1.92, "refractive_index_at_589_nm_by_polarisation": {"at 37° from c": 1.91, "along b": 1.92, "at 50° from a": 1.92}, "birefringence_at_long_wavelengths": 0.015, "birefringence_at_589_nm": 0.017, "abbe_number": 22, "onset_of_direct_absorption_at_1_per_μm_eV": 4.36, "onset_above_band_gap_eV": 0.38, "onset_of_direct_absorption_at_10_per_μm_eV": 4.91, "direct_absorption_at_589_nm_per_μm": 0, "efficiency_of_an_ideal_solar_cell_0.5_μm_thick_by_direct_absorption_percent": 0.0}, "ground_state": {"method": "r²SCAN+rVV10", "program": "dft", "energy_above_hull_meV_per_atom": 34, "magnetic_order": "none"}, "notes_on_the_results": {"notes": ["Every transition is moved up by 0.54 eV, which makes the least direct gap 4.10 eV, as in HSE06. The band gap in HSE06 is 3.97 eV, and without phonons nothing is absorbed between the two.", "The transition across r²SCAN+rVV10's least direct gap, at the zone-boundary point k = (1, 0, −0.5), is weak: its Kane energy 2|p|²/m is 0.38 eV, as a mean over polarisations. The first transition at that point whose mean Kane energy is 1 eV or more lies 0.87 eV higher.", "Some polarisation reaches 1 per μm at 4.24 eV, and at 4.67 eV all of them do, a spread of 0.43 eV. The first polarisation lies at 36° from c and the last at 50° from c, 86° apart.", "Up to 11 eV, the mean ε₂, smoothed by 0.1 eV, has 5 peaks, of which the lowest in energy and the most prominent are 6.5 at 5.9 eV, 7.0 at 6.5 eV, 5.2 at 7.3 eV and 2.4 at 10.3 eV.", "Spin–orbit coupling, which is left out, narrows the least direct gap by 0.22 eV, and may move the onsets by as much."]}, "run_times": {"this_property": ["HSE06 single point with band energies (12 atoms, 15 k-points, bands at 7 k-points): 19 s on 16 vCPUs (Intel Xeon).", "r²SCAN+rVV10 single point with independent-particle optics (12 atoms, 36 k-points, 133 bands, k·p interpolation between the k-points): 1.7 min on 4 vCPUs (Intel Xeon).", "r²SCAN+rVV10 single point with independent-particle optics (12 atoms, 36 k-points, 1 k-point for the optics, 37 empty bands): 57 s on 4 vCPUs (Intel Xeon).", "Together these used 16 vCPU-minutes."]}}